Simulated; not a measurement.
{"formula": "ScV2Al20", "space_group": "Fd-3m", "property": "surface energy and work function", "of": {"face": "(1 1 1)", "terminations": ["Sc, with 3 Al at 0.56 Å beneath it as cut", "3 Al, with 3 Al at 0.25 Å and 6 Al at 0.98 Å beneath it as cut"]}, "method": {"name": "r²SCAN on a slab", "program": "dft", "known_error": "In our r²SCAN tests, work functions were 0.2 eV too low on average and up to 0.7 (37 faces of 16 crystals), and five elements' mean surface energies within 21% of measurement; compounds' are untested."}, "notes": ["The surface stress is rough: in our test on one face of a metal, it went from 0.8 to 1.9 N/m with the mesh and the thickness.", "The cut breaks 33.8 Al–Al (2.66 to 3.05 Å), 11.3 Sc–Al (3.10 to 3.15 Å) and 3.4 V–Al (2.54 Å) bonds per nm², for the two new faces together.", "The slab's two sides differ, so its energy and stress are their means, and any pair of numbers is in the order of the terminations.", "The slab is bare and stoichiometric. A learned potential (PET-OMat) chose its cut and starting positions, from which r²SCAN relaxed it, with its middle held. A reconstruction may have been missed, and no other thickness was tried."], "structure": {"origin_choice": 2, "cell": {"a": 14.323}, "sites": [["Sc", "8a", 0.125, 0.125, 0.125], ["V", "16d", 0.5, 0.5, 0.5], ["Al", "16c", 0, 0, 0], ["Al", "48f", 0.4862, 0.125, 0.125], ["Al", "96g", 0.0594, 0.0594, 0.3244]], "relaxed_in": "r²SCAN", "starting_structure": "a measured one from the Crystallography Open Database", "slab": {"atoms": 92, "thickness_A": 16.5, "surface_cell": {"a": 10.13, "b": 10.13, "gamma": 120.0}}}, "values": {"mean_surface_energy_J_per_m2": 1.03, "work_function_eV": [4.12, 4.47], "mean_tensile_surface_stress_averaged_over_directions_N_per_m": 2.5, "outer_atoms_move_out_from_slab_middle_A": [{"Sc": -0.44}, {"Al": 0.02}]}, "ground_state": {"method": "r²SCAN", "program": "dft", "energy_above_hull_meV_per_atom": 17, "magnetic_order": "none"}, "notes_on_the_results": {"notes": ["Another cut of this face gives 1.06 J/m², as the mean of its two sides."]}, "run_times": {"this_property": ["The learned potential PET-OMat, first guess at the structure, which DFT may not use (46 atoms): 12 s on 4 vCPUs (AMD EPYC).", "The learned potential PET-OMat, screening and relaxations of candidate slabs, 5 runs: from 9 s (at most 112 atoms) to 4.4 min (at most 200 atoms, 5 faces) on 16 vCPUs, summing to 9.4 min.", "r²SCAN relaxation in a fixed cell, 5 runs (cell with vacuum): from 52 s (92 atoms, 16 k-points, 5 steps) to 3.3 min (138 atoms, 12 k-points, 5 steps) on 16 vCPUs (AMD EPYC), summing to 8.2 min.", "r²SCAN single point, 8 runs: from 53 s (46 atoms, 288 k-points) to 4.5 min (138 atoms, 24 k-points, cell with vacuum) on 16 vCPUs (AMD EPYC), summing to 13 min.", "Together these used 8.2 vCPU-hours.", "These runs were for 5 cuts of its faces together."]}}